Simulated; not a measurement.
{"formula": "NbSeS", "space_group": "R3m", "property": "a calculation that gave no result", "of": {"calculation": "a fit to the energies of spin orders", "settings": {"transition": "Néel"}}, "method": {"name": "a fit to the energies of spin orders, for the crystal as relaxed in r²SCAN+rVV10", "program": "The DFT code for the ground state"}, "notes": ["The remaining notes are on the crystal's structure and ground state.", "r²SCAN+rVV10 can choose the wrong magnetic order, or give one to a crystal that really has none."], "caution": "The crystal's structure or ground state is in some doubt; see the notes after the results.", "structure": {"cell": {"a": 3.403, "c": 18.952}, "sites": [["Nb", "3a", 0, 0, 0], ["Se", "3a", 0, 0, 0.2428], ["S", "3a", 0, 0, 0.413]], "relaxed_in": "r²SCAN+rVV10", "starting_structure": "a calculated one from the Open Quantum Materials Database"}, "ground_state": {"method": "r²SCAN+rVV10", "program": "dft", "energy_above_hull_meV_per_atom": 13, "magnetic_order": "antiferromagnetic"}, "notes_on_the_results": {"notes": ["Like atoms have unlike moments in this crystal, so its orders don't differ by their spins' directions alone.", "The remaining notes are on the crystal's structure and ground state.", "In its magnetic order, a distortion shifts atoms by up to 0.01 Å, which is averaged out in the structure that is given.", "Calculated moments can open a gap as narrow as this crystal's in one that is really a metal, as r²SCAN's do in TaSe₂, though a real gap may also be wider."]}}